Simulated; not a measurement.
{"formula": "ZnCo3O7", "space_group": "R-3", "property": "phonon spectrum", "method": {"name": "harmonic phonons by finite displacements in r²SCAN+U", "program": "The DFT code for the forces and phonopy 4.13 for the interpolation, with our own scripts for the force constants and sums", "known_error": "In our tests of r²SCAN on magnetic insulators, mostly with a U, the highest optical frequency at Γ, without any longitudinal shift, was typically 1% from the measured one and at worst 35% (17 crystals), and the entropy, which lacks the spins' part, up to 22% too low (4)."}, "notes": ["The force constants are from frozen waves at 8 distinct wavevectors, on a superlattice that is at least 12 Å across.", "Its magnetic state has less symmetry than its space group, as has any distortion that comes with it, which can split modes, and where it makes two kinds of one named point, the softer is listed.", "The LO–TO splitting is from Born charges and ε∞ found by perturbation theory with PBEsol+U, on the crystal as relaxed in PBEsol+U, with a U of 3.32 eV on Co, so the longitudinal modes and the highest frequency are less sure than the rest.", "The optical frequencies at Γ are without the shift of the longitudinal modes.", "The sums over the modes are given whether or not the crystal survives to each temperature, and leave out anharmonicity, thermal expansion and the spins' part.", "An instability between the calculated wavevectors could be missed, as could a weak one to a uniform strain.", "The Debye temperature is that of a Debye spectrum with the same mean frequency, and can lie far from the usual one, which rests on the sound waves.", "The dispersion's lines are in the reciprocal axes of the conventional cell, and run from Γ up to the wave that doubles the primitive cell. A point with * is interpolated, which is least sure for the lowest branches, and can make a real mode imaginary. At ζ = 0 the longitudinal modes have their shift for that direction. The moments make some equivalent directions unlike. Each line is only one of those, and its indices don't say which.", "Wavevectors q are in the reciprocal axes of the conventional cell.", "The remaining notes are on the crystal's structure and ground state.", "In our tests on oxides, the gap in r²SCAN with a U missed measured ones by 0.5 eV on average, and was about as often too wide as too narrow.", "r²SCAN+U can choose the wrong magnetic order, or give one to a crystal that really has none."], "caution": "The crystal's structure or ground state is in some doubt; see the notes after the results.", "structure": {"cell": {"a": 7.416, "c": 14.065}, "sites": [["Zn", "6c", 0, 0, 0.1285], ["Co", "18f", 0.0469, 0.242, 0.664], ["O", "6c", 0, 0, 0.2673], ["O", "18f", 0.0493, 0.2398, 0.4009], ["O", "18f", 0.0554, 0.2615, 0.9288]], "relaxed_in": "r²SCAN+U (U = 2.3 eV on Co)", "starting_structure": "a guess, made by putting other elements into another crystal's structure, and relaxing or resizing it with learned potentials"}, "values": {"has_imaginary_modes": false, "highest_frequency_cm-1": 724, "optical_frequencies_at_gamma_cm-1": [133, 135, 159, 169, 170, 173, 180, 181, 204, 207, 249, 260, 261, 265, 307, 309, 322, 327, 342, 343, 372, 380, 397, 401, 404, 405, 415, 467, 473, 484, 493, 502, 502, 513, 514, 526, 528, 530, 532, 536, 539, 551, 557, 559, 580, 588, 590, 592, 596, 600, 611, 621, 622, 626, 628, 633, 649, 657, 657, 659, 662, 693, 704], "highest_longitudinal_frequency_at_gamma_cm-1": 712, "frequencies_at_zone_boundary_cm-1": {"q = (0, 0, 3/2)": [35, 36, 118, 142, 143, 167, 168, 176, 177, 178, 184, 209, 212, 249, 260, 263, 263, 302, 307, 325, 328, 334, 337, 377, 387, 388, 391, 402, 403, 413, 466, 472, 483, 492, 500, 508, 514, 515, 519, 528, 530, 534, 534, 536, 548, 550, 553, 574, 587, 590, 591, 595, 596, 623, 627, 628, 632, 634, 645, 651, 661, 663, 665, 666, 715, 724], "q = (1/2, 0, 1/2)": [80, 82, 110, 113, 134, 146, 158, 162, 167, 187, 206, 222, 223, 230, 231, 256, 257, 272, 305, 332, 334, 347, 347, 372, 377, 383, 386, 415, 438, 445, 468, 480, 491, 492, 494, 497, 512, 512, 520, 526, 539, 542, 542, 549, 552, 557, 562, 571, 574, 579, 605, 607, 609, 613, 617, 625, 634, 636, 647, 653, 660, 662, 682, 684, 696, 710], "q = (0, 1/2, 1)": [80, 111, 113, 119, 144, 145, 153, 159, 166, 181, 206, 226, 228, 228, 237, 250, 258, 274, 310, 326, 326, 340, 352, 371, 374, 379, 391, 413, 437, 444, 469, 477, 487, 494, 495, 500, 510, 511, 517, 532, 536, 539, 542, 546, 554, 555, 562, 572, 573, 578, 601, 605, 610, 612, 623, 624, 630, 641, 648, 651, 656, 662, 680, 686, 709, 712]}, "dispersion_cm-1": {"(ζ, 0, 0)": {"ζ = 0": [0, 0, 0, 133, 135, 159, 169, 170, 173, 180, 181, 204, 209, 249, 260, 261, 265, 307, 309, 325, 329, 342, 343, 378, 384, 397, 401, 404, 405, 415, 467, 479, 486, 493, 502, 502, 513, 526, 526, 528, 531, 536, 537, 551, 555, 557, 559, 580, 588, 590, 596, 600, 611, 620, 622, 626, 628, 633, 645, 649, 657, 659, 663, 686, 693, 704], "ζ = 3/4*": [69, 84, 106, 128, 133, 145, 158, 168, 170, 180, 194, 213, 226, 231, 254, 259, 273, 296, 300, 319, 331, 338, 343, 373, 379, 384, 389, 414, 420, 431, 466, 480, 488, 489, 498, 501, 511, 517, 521, 529, 533, 538, 545, 547, 549, 552, 553, 575, 578, 589, 593, 600, 612, 618, 621, 622, 633, 636, 645, 648, 660, 663, 669, 678, 709, 715], "ζ = 3/2": [80, 111, 113, 119, 144, 145, 153, 159, 166, 181, 206, 226, 228, 228, 237, 250, 258, 274, 310, 326, 326, 340, 352, 371, 374, 379, 391, 413, 437, 444, 469, 477, 487, 494, 495, 500, 510, 511, 517, 532, 536, 539, 542, 546, 554, 555, 562, 572, 573, 578, 601, 605, 610, 612, 623, 624, 630, 641, 648, 651, 656, 662, 680, 686, 709, 712]}, "(ζ, ζ, 0)": {"ζ = 0": [0, 0, 0, 133, 135, 159, 169, 170, 173, 180, 181, 204, 210, 249, 260, 261, 265, 307, 309, 326, 327, 342, 343, 379, 383, 397, 401, 404, 405, 415, 467, 481, 484, 493, 502, 502, 514, 526, 526, 528, 531, 535, 538, 551, 554, 557, 559, 580, 588, 590, 596, 599, 611, 620, 622, 626, 628, 633, 644, 649, 657, 659, 663, 687, 693, 704], "ζ = 1/3*": [90, 93, 118, 122, 124, 149, 151, 161, 176, 178, 201, 204, 235, 241, 248, 262, 269, 274, 277, 315, 323, 335, 363, 365, 375, 381, 409, 427, 430, 439, 469, 477, 488, 495, 497, 498, 503, 515, 520, 522, 530, 538, 544, 548, 550, 554, 569, 571, 582, 587, 591, 608, 609, 613, 619, 626, 629, 640, 643, 655, 659, 661, 685, 687, 700, 712], "ζ = 1/2": [81, 107, 113, 118, 144, 144, 154, 160, 166, 183, 206, 226, 229, 231, 239, 248, 260, 272, 308, 323, 330, 342, 347, 370, 375, 380, 389, 412, 436, 447, 467, 479, 481, 484, 492, 504, 509, 510, 516, 531, 536, 542, 542, 549, 553, 555, 562, 567, 576, 578, 598, 604, 610, 612, 623, 627, 628, 642, 645, 649, 661, 661, 684, 686, 707, 713]}, "(0, 0, ζ)": {"ζ = 0": [0, 0, 0, 133, 135, 159, 169, 170, 180, 181, 194, 204, 207, 249, 261, 265, 265, 307, 309, 322, 327, 342, 343, 372, 380, 397, 401, 404, 405, 415, 467, 473, 483, 493, 502, 505, 513, 514, 526, 528, 530, 531, 536, 539, 551, 557, 559, 580, 588, 590, 592, 596, 603, 617, 621, 622, 626, 628, 633, 651, 657, 657, 659, 663, 704, 712], "ζ = 3/4*": [32, 32, 80, 136, 137, 163, 169, 170, 180, 180, 195, 206, 210, 246, 260, 263, 265, 303, 309, 322, 327, 338, 340, 374, 383, 392, 396, 403, 404, 414, 463, 473, 483, 492, 501, 506, 514, 515, 523, 527, 532, 533, 536, 538, 550, 554, 555, 576, 587, 589, 593, 596, 598, 620, 620, 623, 634, 635, 638, 652, 656, 658, 664, 666, 709, 719], "ζ = 3/2": [35, 36, 118, 142, 143, 167, 168, 176, 177, 178, 184, 209, 212, 249, 260, 263, 263, 302, 307, 325, 328, 334, 337, 377, 387, 388, 391, 402, 403, 413, 466, 472, 483, 492, 500, 508, 514, 515, 519, 528, 530, 534, 534, 536, 548, 550, 553, 574, 587, 590, 591, 595, 596, 623, 627, 628, 632, 634, 645, 651, 661, 663, 665, 666, 715, 724]}}, "density_of_states": {"bin_width_cm-1": 40, "percent_of_modes": [0, 1, 3, 6, 6, 5, 5, 3, 5, 6, 4, 4, 10, 12, 7, 10, 8, 5, 0]}, "mean_frequency_cm-1": 433, "mean_frequency_by_element_cm-1": {"Zn": 184, "Co": 351, "O": 504}, "debye_temperature_of_the_mean_frequency_K": 831, "widest_gap_cm-1": 14, "branch_groups": [{"branches": 30, "range_cm-1": [0, 449], "kinetic_energy_percent": {"Co": 44, "O": 36, "Zn": 20}}, {"branches": 36, "range_cm-1": [463, 724], "kinetic_energy_percent": {"O": 87, "Co": 13}}], "zero_point_energy_meV_per_atom": 80.6, "vibrational_free_energy_meV_per_atom": {"50 K": 80, "100 K": 80, "200 K": 74, "298 K": 62, "600 K": -7, "1000 K": -152}, "vibrational_entropy_J_per_K_mol_atoms": {"50 K": 0.6, "100 K": 2.7, "200 K": 8.5, "298 K": 14.4, "600 K": 28.6, "1000 K": 40.5}, "isochoric_heat_capacity_J_per_K_mol_atoms": {"50 K": 1.5, "100 K": 5.0, "200 K": 12.3, "298 K": 17.2, "600 K": 22.5, "1000 K": 24.0}, "isochoric_specific_heat_at_298_K_J_per_g_K": 0.535, "mean_on_site_force_constant_N_per_m": {"Zn": 163, "Co": 531, "O": 260}, "rms_displacement_along_one_axis_at_298_K_Å": {"Zn": 0.08, "Co": 0.063, "O": 0.076}, "rms_displacement_along_one_axis_at_0_K_Å": {"Zn": 0.041, "Co": 0.034, "O": 0.051}, "rms_displacement_by_axis_at_298_K_Å": {"Zn": {"c": 0.077, "perpendicular to c": 0.081}, "Co": {"c": 0.076, "perpendicular to c": 0.055}, "O": {"c": 0.085, "perpendicular to c": 0.071}}}, "ground_state": {"method": "r²SCAN+U", "program": "dft", "energy_above_hull_meV_per_atom": 168, "magnetic_order": "antiferromagnetic"}, "notes_on_the_results": {"notes": ["The zone's boundary is listed only where a wave doubles the cell. The softest mode there has 50% of its kinetic energy on Co, 31% on O and 20% on Zn, and moves the atoms mostly perpendicular to c.", "The forces are those of its calculated antiferromagnetic order at 0 K.", "The remaining notes are on the crystal's structure and ground state.", "In its magnetic order, a distortion strains the crystal by up to 0.3% and shifts atoms by up to 0.02 Å, which is averaged out in the structure that is given."]}, "run_times": {"this_property": ["r²SCAN+U single point, 298 runs (spin-polarised): from 56 s (22 atoms, 192 k-points) to 4.8 min (44 atoms, 96 k-points) on 16 vCPUs (AMD EPYC), summing to 13 h.", "PBEsol+U single point, 4 runs (22 atoms, spin-polarised): from 21 s (3×3×3 k-mesh, light settings) to 57 s (45 k-points) on 4 vCPUs (AMD EPYC), summing to 2.4 min.", "PBEsol+U single point, 2 runs (22 atoms, spin-polarised): 48 s (175 k-points) and 60 s (6×6×6 k-mesh) on 16 vCPUs (AMD EPYC).", "PBEsol+U search for the lowest filling of the orbitals, 2 runs (22 atoms, 12 k-points, spin-polarised, light settings): 29 s to 2.0 min each on 4 vCPUs (AMD EPYC).", "PBEsol+U relaxation (22 atoms, 80 k-points, spin-polarised, 6 steps): 50 s on 16 vCPUs (AMD EPYC).", "PBEsol+U single point with band energies, 3 runs (22 atoms, 175 k-points, spin-polarised): from 41 s (bands at 15 k-points) to 1.8 min (bands at 315 k-points) on 16 vCPUs (AMD EPYC), summing to 3.5 min.", "PBEsol+U DFPT permittivity and Born charges with their ground state (22 atoms, 5×5×5 k-mesh, further k-points of its own for the field's response, spin-polarised): 11 min on 16 vCPUs (AMD EPYC).", "phonopy, phonon spectrum and thermal properties from given force constants (22 atoms): 11 s on 4 vCPUs (AMD EPYC).", "phonopy, phonon density of states from given force constants (22 atoms): 5 s on 4 vCPUs (AMD EPYC).", "phonopy, phonon dispersion from given force constants (22 atoms): 2 s on 4 vCPUs (AMD EPYC).", "Together these used 212 vCPU-hours."]}}